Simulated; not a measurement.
{"formula": "Ba5Si8O21", "space_group": "C2/c", "property": "relaxed structure and formation energy", "method": {"name": "r²SCAN", "program": "dft", "known_error": "On oxides and halides in our tests, it missed measured formation enthalpies by 0.07 eV per atom and volumes by 1% on average. Its competing phases and elements may have used one too. Put on one zero, their energies agreed within 0.13 meV per atom in nine of ten, but about one magnetic run in fifty ended in another state."}, "notes": ["The hull is built from a list of measured and predicted phases of these elements, in the same method. Most of those were relaxed by a learned potential and then loosely by DFT, which in a few left the potential's cell as it was.", "A label such as Ba1 counts that element's sites, in the structure's order.", "The formation energy is relative to bcc Ba, diamond Si and O₂ molecules.", "Our list of phases has no other structure of this formula, so none was compared.", "The gap in r²SCAN is typically 20 to 30% too narrow, by our tests."], "caution": "Some of these results are doubtful; see the notes after them.", "values": {"formation_energy_eV_per_atom": -3.191, "energy_above_hull_meV_per_atom": 4, "cohesive_energy_eV_per_atom": 6.34, "band_gap_eV": 5.22, "gap_is_direct": true, "least_direct_gap_eV": 5.22, "density_g_per_cm3": 3.88, "volume_Å3_per_atom": 15.69, "magnetic_order": "none", "dimensions_of_bonding": 3, "is_polar": false, "nearest_neighbours_Å": {"Si–O": 1.58, "Ba–O": 2.64}, "neighbours": {"Ba1": "10 O (6 at 2.81 to 2.84 and 4 at 3.24 to 3.49 Å)", "Ba2": "8 O at 2.69 to 3.05 Å [distorted BaO₈ cube; 1 more O at 3.67 Å]", "Ba3": "8 O at 2.64 to 3.07 Å", "Si1, Si2, Si3 and Si4": "4 O at 1.58 to 1.67 Å [SiO₄ tetrahedron, angles 99 to 119°]", "O1": "2 Si at 1.62 Å (172° apart) and 2 Ba at 3.49 Å", "O2, O4, O7, O8 and O11": "1 Si at 1.58 to 1.60 Å and 3 Ba at 2.64 to 3.07 Å", "O3, O6, O9 and O10": "2 Si at 1.64 to 1.67 Å (131 to 138° apart) and 1 Ba at 2.79 to 2.99 Å", "O5": "2 Si at 1.64 Å (134° apart) and 1 Ba at 3.24 Å"}, "shortest_distances_of_other_pairs_Å": {"Si–Si": 2.98, "Ba–Si": 3.27}, "lowest_mixture_of_other_formulas": [{"formula": "Ba2Si3O8", "space_group": "P2_1/c", "share_of_atoms": 0.765, "formation_energy_eV_per_atom": -3.201, "structure_is_from": "the Materials Project"}, {"formula": "BaSi2O5", "space_group": "Pnma", "share_of_atoms": 0.235, "formation_energy_eV_per_atom": -3.175, "structure_is_from": "the Materials Project"}], "energy_above_that_mixture_meV_per_atom": 4}, "measured": ["Measured at an unlisted temperature: a = 32.675 Å, b = 4.695 Å, c = 13.894 Å and β = 98.10° (Zeitschrift für Kristallographie 153, 3, 1980; COD 8103555). The relaxed volume is 1.1% larger. In the measured cell, the relaxed fractional coordinates put every atom within 0.26 Å of its measured place.", "Measured on Ba5Si8O21 (C2/c): density 3.93 g/cm³ (Eu-doped).", "Measured: volume 15.52 Å³/atom (diffraction)."], "structure": {"cell": {"a": 32.902, "b": 4.706, "c": 13.919, "beta": 98.02}, "sites": [["Ba", "4a", 0, 0, 0], ["Ba", "8f", 0.1119, 0.4835, 0.4445], ["Ba", "8f", 0.2181, 0.02, 0.8836], ["Si", "8f", 0.0494, 0.0774, 0.777], ["Si", "8f", 0.0714, 0.4271, 0.1608], ["Si", "8f", 0.1651, 0.4393, 0.209], ["Si", "8f", 0.193, 0.0592, 0.6012], ["O", "4e", 0, 0.9452, 0.25], ["O", "8f", 0.0435, 0.5032, 0.0624], ["O", "8f", 0.0627, 0.4083, 0.7598], ["O", "8f", 0.0649, 0.0086, 0.3859], ["O", "8f", 0.0676, 0.0921, 0.1896], ["O", "8f", 0.1194, 0.4802, 0.1466], ["O", "8f", 0.1599, -0.0234, 0.0062], ["O", "8f", 0.1677, 0.5139, 0.3204], ["O", "8f", 0.18, 0.1109, 0.1971], ["O", "8f", 0.1957, 0.3882, 0.6458], ["O", "8f", 0.2388, -0.0089, 0.581]], "relaxed_in": "r²SCAN", "before_relaxation": {"source": "a measured one from the Crystallography Open Database", "space_group": "C2/c", "cell": {"a": 32.675, "b": 4.695, "c": 13.894, "beta": 98.1}, "sites": [["Ba", "4a", 0, 0, 0], ["Ba", "8f", 0.1118, 0.4702, 0.4463], ["Ba", "8f", 0.2184, 0.0248, 0.8828], ["Si", "8f", 0.0495, 0.0761, 0.7775], ["Si", "8f", 0.0716, 0.431, 0.1617], ["Si", "8f", 0.1652, 0.4609, 0.2115], ["Si", "8f", 0.1927, 0.0431, 0.6031], ["O", "4e", 0, 0.945, 0.25], ["O", "8f", 0.0437, 0.491, 0.0626], ["O", "8f", 0.0618, 0.4019, 0.7614], ["O", "8f", 0.0643, 0.027, 0.3863], ["O", "8f", 0.0684, 0.0974, 0.1931], ["O", "8f", 0.1187, 0.4718, 0.148], ["O", "8f", 0.1596, 0.028, 0.0076], ["O", "8f", 0.1666, 0.486, 0.3228], ["O", "8f", 0.1778, 0.1402, 0.1962], ["O", "8f", 0.1965, 0.3663, 0.6494], ["O", "8f", 0.2376, 0.0438, 0.5812]]}}, "notes_on_the_results": {"notes": ["DFT reaches this structure both by itself and after a learned potential has taken the relaxation's first steps. Its relaxation looked for no distortion of lower symmetry, except any that an order of spins or orbitals brings. A separate calculation of its harmonic phonons, in the same method, gave an imaginary mode. That may mean that the crystal would distort at 0 K. These values are for the structure as given.", "Through its 10 O, Ba1 shares edges with 6 Ba and 6 Si, and corners with 2 Ba and 2 Si. Through its 8 O, Ba2 shares edges with 6 Ba and 2 Si, and corners with 6 Si. Through its 8 O, Ba3 shares edges with 6 Ba and 3 Si, and corners with 4 Si. Through its 4 O, each Si shares edges with 1 to 3 Ba, and corners with 1 to 4 Ba and 2 to 3 Si (Si–O–Si 131 to 172°).", "The relaxed crystal is itself among the listed phases, one from the Materials Project, and the Materials Project or the COD lists a sample in its space group.", "No moments survive from a start with parallel spins.", "The band gap is direct, at Γ."]}, "run_times": {"relaxation_and_ground_state": ["The learned potential PET-MAD, first guess at the structure, which DFT may not use (68 atoms): 52 s on 4 vCPUs (AMD EPYC).", "r²SCAN single point, 3 runs (68 atoms): from 25 s to 28 s (both of those: 10 k-points, spin-polarised) on 16 vCPUs (AMD EPYC), summing to 78 s.", "r²SCAN relaxation, 2 runs (68 atoms, 10 k-points): 22 s (5 steps) and 29 s (6 steps) on 16 vCPUs (AMD EPYC).", "r²SCAN single point with band energies, 2 runs (68 atoms, 10 k-points): 17 s (bands at 5 k-points) and 41 s (bands at 33 k-points) on 16 vCPUs.", "Together these used 53 vCPU-minutes."]}}